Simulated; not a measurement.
{"formula": "ScF3", "space_group": "Pm-3m", "property": "the electronic permittivity and Born charges in a chosen functional, on the same structure", "method": {"name": "the electrons' response, starting from the crystal as relaxed in r²SCAN", "program": "our DFT code", "settings": {"functional": "hse06"}, "run_in": "HSE06", "as_run": ["Our DFT code calculated the response to a field by perturbation theory in HSE06, on the structure from r²SCAN."], "by_quantity": ["birefringence: HSE06, on the structure from r²SCAN, of the electrons alone, at long wavelengths; in size", "electronic permittivity: HSE06, on the structure from r²SCAN", "refractive index: HSE06, on the structure from r²SCAN, of the electrons alone, at long wavelengths"], "in_general": "Perturbation theory in the chosen functional, with no U, gives the electrons' response to a uniform field, with local fields and exchange and correlation. The structure and magnetic order stay the ground state's, so a difference between functionals is the electrons' alone. Against about 20 crystals' measurements, the mean permittivity in PBEsol was typically 10% high, in r²SCAN 4% high and in HSE06 2% off, more at narrow gaps. Our DFT code, or in a repeat VASP, gives the permittivity and the Born charges, and our own scripts impose the crystal's symmetry and the charges' sum rule, and take square roots for the indices."}, "notes": ["Our DFT code calculated the response to a field by perturbation theory in HSE06, on the structure from r²SCAN."], "structure": {"cell": {"a": 4.03}, "sites": [["Sc", "1a", 0, 0, 0], ["F", "3d", 0.5, 0, 0]], "relaxed_in": "r²SCAN", "starting_structure": "a measured one from the Crystallography Open Database"}, "values": {"electronic_permittivity_in_HSE06": 2.01, "refractive_index_in_HSE06": 1.419, "birefringence_in_HSE06": 0}, "notes_on_the_results": {"notes": ["Electronic permittivity ε∞, with the ions held: 2.01. Well below the gap and above the vibrations, the mean gives a refractive index of 1.419.", "Born charges in e, as means over directions: Sc +3.81, F −1.27 (principal values −2.48, −0.67 and −0.67)."]}, "run_times": {"this_calculation": ["Our DFT code, HSE06 single point (4 atoms, 54 k-points): 11 s on 16 vCPUs (AMD EPYC).", "Our DFT code, HSE06 DFPT permittivity and Born charges with their ground state (4 atoms, 54 k-points): 14 s on 16 vCPUs (AMD EPYC).", "Together these used 6.7 vCPU-minutes."]}}